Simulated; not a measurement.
{"formula": "SrAg2GaSn", "space_group": "Imm2", "property": "relaxed structure and formation energy", "method": {"name": "r²SCAN", "program": "dft", "known_error": "On alloys and other crystals with few anions or none in our tests, it missed measured formation enthalpies by 0.05 eV per atom and volumes by 1.5% on average. Its competing phases and elements may have used any of our builds. Put on one zero, their energies agreed within 0.13 meV per atom in nine of ten, but about one magnetic run in fifty ended in another state."}, "notes": ["A learned potential took the relaxation's first steps, and DFT finished it. No distortion of lower symmetry was looked for, except any that an order of spins or orbitals brings, so the crystal may be unstable against one.", "The values with spin–orbit coupling rest on a further run, with no atom moved. All the others leave it out.", "The hull is built from a list of measured and predicted phases of these elements, in the same method. Most of those were relaxed by a learned potential and then loosely by DFT, which in a few left the potential's cell as it was.", "In our tests the cohesive energies of 22 transition metals missed by 0.4 eV per atom on average, and a compound carries its elements' errors in proportion.", "The states at the Fermi level are averaged over about 0.1 eV.", "A label such as Ag1 counts that element's sites, in the structure's order.", "The formation energy is relative to fcc Sr (ferromagnetic in r²SCAN, unlike the real metal; the moments lower that metal by about 8 meV per Sr atom), fcc Ag, α-Ga and grey Sn.", "Our list of phases has no other structure of this formula, so none was compared.", "r²SCAN puts grey tin, the reference for Sn, about 0.1 eV per atom too far below white tin, the metal (against the real difference in Mehl et al., arXiv:2010.07168). So a metal's formation energy can be about 0.1 eV too high for each Sn atom, as our fit to measured intermetallics also finds, with a wide scatter. That changes its energy above the hull only where elemental Sn is a competing phase."], "values": {"formation_energy_eV_per_atom": -0.351, "energy_above_hull_meV_per_atom": 38, "cohesive_energy_eV_per_atom": 3.08, "band_gap_eV": 0.0, "states_at_fermi_level_per_eV_per_atom": 0.49, "unenhanced_sommerfeld_coefficient_mJ_per_K2_per_mol_of_atoms": 1.16, "density_g_per_cm3": 6.94, "volume_Å3_per_atom": 23.53, "magnetic_order": "none", "formation_energy_with_spin_orbit_eV_per_atom": -0.351, "band_gap_with_spin_orbit_eV": 0.0, "states_at_fermi_level_with_spin_orbit_per_eV_per_atom": 0.49, "dimensions_of_bonding": 3, "is_polar": true, "nearest_neighbours_Å": {"Ag–Ga": 2.56, "Ga–Sn": 2.75, "Sr–Ag": 3.43}, "neighbours": {"Sr": "8 Ag (4 at 3.43, 2 at 3.47 and 2 at 3.89 Å), 4 Ga at 3.43 Å and 4 Sn (2 at 3.63 and 2 at 3.72 Å)", "Ag1": "1 Ga at 2.56 Å, 2 Sn at 2.80 Å, 2 Ag at 2.88 Å and 4 Sr at 3.43 Å", "Ag2": "2 Ga at 2.69 Å, 2 Ag at 2.88 Å, 4 Sn at 3.19 Å and 4 Sr (2 at 3.47 and 2 at 3.89 Å)", "Ga": "3 Ag (1 at 2.56 and 2 at 2.69 Å), 2 Sn at 2.75 Å and 4 Sr at 3.43 Å", "Sn": "2 Ga at 2.75 Å, 6 Ag (2 at 2.80 and 4 at 3.19 Å) and 4 Sr (2 at 3.63 and 2 at 3.72 Å) [distorted cuboctahedron]"}, "lowest_mixture_of_other_formulas": [{"formula": "SrAgSn", "space_group": "Imm2", "share_of_atoms": 0.3, "formation_energy_eV_per_atom": -0.578, "structure_is_by_analogy": true}, {"formula": "SrGa4", "space_group": "I4/mmm", "share_of_atoms": 0.25, "formation_energy_eV_per_atom": -0.479, "structure_is_from": "the Materials Project"}, {"formula": "SrAg2Sn2", "space_group": "I4/mmm", "share_of_atoms": 0.25, "formation_energy_eV_per_atom": -0.381, "structure_is_from": "the Materials Project"}, {"formula": "Ag", "share_of_atoms": 0.2}], "energy_above_that_mixture_meV_per_atom": 38}, "structure": {"cell": {"a": 4.403, "b": 4.593, "c": 11.635}, "sites": [["Sr", "2a", 0, 0, 0], ["Ag", "2a", 0, 0, 0.3901], ["Ag", "2b", 0, 0.5, 0.73], ["Ga", "2a", 0, 0, 0.61], ["Sn", "2b", 0, 0.5, 0.252]], "relaxed_in": "r²SCAN", "before_relaxation": {"source": "a calculated one from the Alexandria database", "space_group": "Imm2", "cell": {"a": 4.428, "b": 4.55, "c": 11.952}, "sites": [["Sr", "2a", 0, 0, 0], ["Ag", "2a", 0, 0, 0.3925], ["Ag", "2b", 0, 0.5, 0.733], ["Ga", "2a", 0, 0, 0.6084], ["Sn", "2b", 0, 0.5, 0.251]]}}, "notes_on_the_results": {"notes": ["No lower state came from starting with parallel spins."]}, "run_times": {"relaxation_and_ground_state": ["The learned potential PET-MAD, first guess at the structure, which DFT may not use (5 atoms): 10 s on 4 vCPUs (AMD EPYC).", "r²SCAN single point, 5 runs (5 atoms): from 8 s (256 k-points, light settings) to 28 s (864 k-points) on 4 vCPUs, summing to 96 s.", "r²SCAN relaxation (5 atoms, 320 k-points, 5 steps): 35 s on 4 vCPUs (Intel Xeon).", "r²SCAN relaxation (5 atoms, 864 k-points, 5 steps): 13 s on 16 vCPUs (AMD EPYC).", "r²SCAN single point with band energies (5 atoms, 432 k-points, bands at 306 k-points): 39 s on 4 vCPUs (AMD EPYC).", "r²SCAN single point with density of states (5 atoms, 147 k-points, 1,176-point k-mesh for the density of states): 19 s on 4 vCPUs (AMD EPYC).", "r²SCAN+SOC single point with density of states (5 atoms, 147 k-points, 1,176-point k-mesh for the density of states): 20 s on 16 vCPUs (AMD EPYC).", "Together these used 22 vCPU-minutes."]}}